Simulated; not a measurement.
{"title": "Selective deposition: a molecule's loss from a full layer of BuSH [butanethiol] on bare Mo(110), by heat", "notation": "A star marks what is bound to the surface. Where an atom or a bond is called the face's, it may be the layer's.", "scope": "Only a few sorts of loss were searched, and “the by-product” is whatever leaves the layer. The molecule's going back as it came isn't among them. What a scission leaves on the metal wasn't followed further. No other isomer of what leaves was searched.", "series": [{"series": "Selective deposition: a molecule's loss from a layer of BuSH [butanethiol] on each surface, by heat", "what_changes": "the surface"}, {"series": "Selective deposition: a molecule's loss from a layer of each inhibitor on bare Mo(110), by heat", "what_changes": "the inhibitor"}], "method": {"slab": "The slab was cut from the bulk crystal, with 4 atomic layers. The lowest 2 are held at the bulk's places. Its pattern was then repeated in a wider cell. It carries a layer of C₄H₉S from BuSH, held by S–Mo bonds (BuSH → C₄H₉S* + ½ H₂), with 9 in the cell, or 5.9 per nm². Learned potentials proposed that packing, and it's full by our own criterion. For each sort of loss up to three molecules were tried, from the half that the potential finds better held (or the nearest pairs, for a disulfide), and the easiest is given. A weaker one may go sooner, and the last ones later. For this record DFT relaxed all but the 44 held atoms of the slab's 214 (Mo₈₈C₃₆H₈₁S₉), in a periodic cell of 12.96 by 13.34 Å at 117° (1.54 nm²) that is 30 Å high.", "dft": "Plane-wave PAW DFT, with a cutoff of 510 eV (around which the plane waves fade out), a 2×2 mesh of k-points shifted from Γ by 0.5 and 0.5 of a step, Gaussian smearing of 0.2 eV and a dipole correction. Each gas is one molecule in a box, at the same cutoff. Structures were converged on r²SCAN+rVV10's own forces, to 0.03 eV/Å unless a doubt says otherwise, by our optimiser, in which a learned potential only chooses the next point. Each energy is then a single point with a search for lower electronic states, magnetic ones included. The values in optB88-vdW, rev-vdW-DF2 and RPBE are such single points on r²SCAN+rVV10's structures, and not those methods' own minima or saddles. RPBE has no dispersion term, so can put a state that dispersion binds, as it does a large adsorbed molecule, far too high.", "search_for_reactions": "The sorts of reaction were chosen by rule, from the molecule's groups and the face's sites. Each was searched with the potential PET-MAD (PET-MAD-S 1.6, learned from r²SCAN without spin), with D3(BJ) added, from many conformers at a few sites of each kind, by climbing from half-made bonds and by driving them. DFT followed the likeliest paths of the likeliest sorts, going by their tops and by how firmly their products are held. A product is its own path's unless its outcome says otherwise, and a lower one may lie at another site. A saddle has a negative curvature in DFT, and was followed down on both sides. No barrier was searched for between the layer and a path's own start. A lower path, or another reaction altogether, may exist.", "warnings": "The optimiser's points go through the program's interface for dynamics, which can warn of a trajectory's energy whenever the search jumps to an unrelated structure. A real change of electronic state at a given structure shows against its single point, and is then listed as a doubt.", "states": "All of these are r²SCAN+rVV10's, unless a key names another method. An atom's number is its place in the cell, and a bonded neighbour is any atom within about 1.3 times the sum of the covalent radii, which at a saddle can be a mere contact. Energies count from the surface before the step, with any arriving gas far away. An imaginary wavenumber is from DFT's curvature along a direction that the optimiser's model gave, so its size is a lower limit. Atoms' moments are Hirshfeld's. The dipole is the whole cell's, and is positive where its positive end is on top. Lists of vibrations hold the other atoms still, and so can give a smaller imaginary one. Positions are those of the molecule and the atoms that hold it, with the vacuum along +z."}, "known_errors": ["This method's transition states missed our check against measurements: r²SCAN+rVV10 put 18 of 19, mostly of small molecules on silicon and metals, lower against the gas than experiments do, and was off by 0.38 eV on average (76% of their mean size, or 3.7 decades in a rate at 250 °C), and rev-vdW-DF2 by 0.30 eV (59%). A second check judged r²SCAN+rVV10's mean errors by pass marks that we fixed beforehand. Its measurements are mostly of small molecules, and its desorptions mostly of weakly bound ones, near 200 K. The 55 free-energy barriers to desorption from metals were 22% off, mostly too high, which passes, but is no better than guessing one value for all (rev-vdW-DF2 was 30% off, mostly too low, and misses). Without Au and Ag r²SCAN+rVV10's error is 32%, which would miss. The 31 on bare oxides and graphite were 18% off, which passes (rev-vdW-DF2 was 29% off, and misses). The 20 prefactors of desorption were 1.5 decades off, mostly too high, which only just passes, but is no better than guessing one value for all. The 16 free-energy barriers to a first reaction on metals were 26% off, mostly too low, which misses (rev-vdW-DF2 was 26% off, mostly too low, and misses). The 14 free-energy barriers to a layer's decomposition on metals were 51% off, mostly too high, which misses, and is no better than guessing one value for all (rev-vdW-DF2 was 50% off, and misses). The worst was four times too high, in a perfect layer that left its fragments no free site, and 3 more layers gave no value. The 10 chances that a precursor reacts at a collision were 4.2 decades off, too high in 8, which misses, and is no better than guessing one value for all (rev-vdW-DF2 was 4.0 decades off, too high in 8, and misses). About half of those references are our estimates from the dose that saturates a face, whereas the calculation is for its best site. The 12 chances that H₂ or CH₄ reacts at a collision with a metal were 1.6 decades off, too high in 12, which passes (rev-vdW-DF2 was 1.0 decades off, too high in 10, and passes). The 43 full layers' densities were 27% off, which misses. On metals the outcome was right for 42 of 43 molecules that react on heating, and 18 of 27 that leave whole, which misses. Another 5 of its slowest cases hadn't ended. No rate was checked for a precursor of Mo, Ru or Hf, on a native oxide, or for any precursor on a layer.", "Outside the rates, energies are electronic ones, extrapolated to no smearing, with no zero-point, thermal or entropy terms and no spin–orbit coupling. They hold for this slab and coverage, and the slab's size wasn't varied for this case.", "The layer is one small, perfect patch, and its neighbours' rearranging adds noise to every energy. A molecule beside a gap, a step or an earlier loss may go much sooner. One that has made further bonds to the face or to its neighbours, which this layer leaves out, may go much later.", "These are calculated steps on ideal slabs, and no forecast of whether or where a film grows, even where the methods agree. A rule that we built on such steps called 22 of 50 published cases of selective deposition rightly (44%), where always saying “no selectivity” gets 25."], "doubts": ["Some of these results are doubtful; see the notes after them."], "reactions": [{"sort": "S–C scission", "equation": "C₄H₉S* → C₄H₉* + S*", "reacting_bonds": {"where_the_path's_search_began": "with the C brought to a Mo atom bonded to ten Mo and two S, for the third molecule that was tried", "bonds_to_break": ["S121–C120"], "pairs_that_the_search_drew_together": ["C120–Mo87"]}, "outcome": "One saddle was found on the path. DFT relaxed another start to a lower form of the product than the path's end, and that gives the reaction energy. This path wasn't joined to it.", "doubts": ["Some of these results are doubtful; see the notes after them."], "values": [{"quantity": "energy of the highest saddle, from the surface before it", "eV": {"r²SCAN+rVV10": 0.89, "optB88-vdW": 0.78, "rev-vdW-DF2": 0.77, "RPBE": 1.02}, "agreement": "The slab's 3 methods with dispersion agree on the sign, and span 0.12 eV, or 13% of r²SCAN+rVV10's value. RPBE, without dispersion, has the same sign as r²SCAN+rVV10."}, {"quantity": "reaction energy with all the products on the surface, from the surface before it", "eV": {"r²SCAN+rVV10": -0.21, "optB88-vdW": -0.14, "rev-vdW-DF2": -0.23, "RPBE": 0.16}, "agreement": "The slab's 3 methods with dispersion agree on the sign, and span 0.09 eV, or 43% of r²SCAN+rVV10's value. RPBE, without dispersion, has the opposite sign to r²SCAN+rVV10."}], "states": [{"state": "the path's start", "is": "a minimum", "energy_eV": 0.0, "lengths_Å": {"S121–C120": 1.87, "C120–Mo87": 3.64}}, {"state": "the saddle", "is": "a saddle", "energy_eV": 0.89, "lengths_Å": {"S121–C120": 2.45, "C120–Mo87": 3.0}, "imaginary_wavenumber_per_cm": 277, "bonded_neighbours_Å": {"Mo87": "S121 2.58, 10 Mo at 2.69 to 3.22", "C120": "H129 1.09, H130 1.09, C119 1.50", "S121": "Mo69 2.38, Mo67 2.38, Mo87 2.58, Mo70 2.85"}, "bader_charges_e": {"Mo87": 0.3, "C120": -0.15, "S121": -0.82}, "moments_muB": {"cell": 0.38, "Mo87": -0.02, "C120": 0.24, "S121": 0.02}, "work_function_eV": 2.81, "dipole_e_Å": 1.72}, {"state": "the path's end", "is": "a minimum", "energy_eV": 0.01, "lengths_Å": {"S121–C120": 3.18, "C120–Mo87": 2.33}, "bonded_neighbours_Å": {"Mo87": "C120 2.33, 10 Mo at 2.66 to 3.21, S121 2.80", "C120": "H130 1.10, H129 1.12, C119 1.54, Mo87 2.33, Mo86 2.57", "S121": "Mo69 2.40, Mo67 2.40, Mo70 2.56, Mo87 2.80"}, "bader_charges_e": {"Mo87": 0.4, "C120": -0.39, "S121": -0.92}, "work_function_eV": 2.8, "dipole_e_Å": 1.73, "other_bonds_since_the_reactants": "Mo70–S121 and Mo86–C120 formed, and Mo87–S135 parted"}, {"state": "the products together on the surface", "bonded_neighbours_Å": {"Mo87": "10 Mo at 2.68 to 3.17, S121 2.87", "C120": "H129 1.09, H130 1.12, C119 1.53, Mo68 2.31, Mo69 2.42", "S121": "Mo67 2.32, Mo69 2.45, Mo70 2.55, Mo87 2.87"}, "bader_charges_e": {"Mo87": 0.18, "C120": -0.39, "S121": -0.9}, "work_function_eV": 2.77, "dipole_e_Å": 1.76}], "vibrations_at_its_top": {"method": "r²SCAN+rVV10, harmonic, with imaginary wavenumbers written as negative", "moving_atoms": "CH2MoS", "zero_point_energy_less_the_reactants_eV": -0.07, "wavenumbers_per_cm": [3141, 3058, 1430, 1020, 908, 752, 553, 341, 297, 261, 226, 171, 159, 153, -230]}, "positions_Å": {"the saddle": "Mo67 6.12 6.42 12.60; Mo69 3.78 8.62 12.55; Mo70 3.43 5.95 12.68; Mo87 6.41 9.14 12.76; C119 6.41 9.03 16.79; C120 5.66 9.61 15.63; S121 5.02 7.64 14.32; H129 6.03 10.56 15.27; H130 4.58 9.65 15.76", "the products together on the surface": "Mo67 6.18 6.41 12.52; Mo68 4.16 11.29 12.84; Mo69 3.75 8.72 12.70; Mo70 3.45 5.97 12.73; Mo87 6.46 9.13 12.65; C119 4.95 10.10 15.67; C120 3.74 10.03 14.73; S121 4.97 7.30 14.28; H129 2.90 10.58 15.16; H130 3.32 9.00 14.77"}, "notes_on_the_results": {"doubts": ["The single point of the saddle has a force of 0.28 eV/Å, where the run that made its structure had 0.01. That run had no spin, and the single point has moments."]}}, {"sort": "loss of an alkene", "equation": "C₄H₉S* → C₄H₈ + SH*", "reacting_bonds": {"where_the_path's_search_began": "with a hydrogen going to an S atom bonded to one C and three Mo, for the third molecule that was tried", "bonds_to_form": ["H128–S121"], "bonds_to_break": ["S121–C120", "C119–H128"]}, "outcome": "Two saddles were found on the path.", "doubts": ["Some of these results are doubtful; see the notes after them."], "values": [{"quantity": "energy of the highest saddle, from the surface before it", "eV": {"r²SCAN+rVV10": 1.76, "optB88-vdW": 1.65, "rev-vdW-DF2": 1.64, "RPBE": 1.7}, "agreement": "The slab's 3 methods with dispersion agree on the sign, and span 0.12 eV, or 7% of r²SCAN+rVV10's value. RPBE, without dispersion, has the same sign as r²SCAN+rVV10."}, {"quantity": "largest rise to a saddle on the path itself, between the two states that give it in r²SCAN+rVV10", "definition": "The energy of saddle 2 less that of intermediate 1. It's the path's largest rise from a minimum to a later saddle.", "eV": {"r²SCAN+rVV10": 1.97, "optB88-vdW": 1.79, "rev-vdW-DF2": 1.88, "RPBE": 1.54}, "agreement": "The slab's 3 methods with dispersion span 0.18 eV, or 9% of r²SCAN+rVV10's value."}, {"quantity": "reaction energy with all the products on the surface, from the surface before it", "eV": {"r²SCAN+rVV10": 1.15, "optB88-vdW": 1.06, "rev-vdW-DF2": 1.06, "RPBE": 0.47}, "agreement": "The slab's 3 methods with dispersion agree on the sign, and span 0.09 eV, or 8% of r²SCAN+rVV10's value. RPBE, without dispersion, has the same sign as r²SCAN+rVV10."}, {"quantity": "reaction energy with the by-product in the gas, from the surface before it", "eV": {"r²SCAN+rVV10": 1.62, "optB88-vdW": 1.62, "rev-vdW-DF2": 1.43, "RPBE": -0.17}, "agreement": "The slab's 3 methods with dispersion agree on the sign, and span 0.19 eV, or 12% of r²SCAN+rVV10's value. RPBE, without dispersion, has the opposite sign to r²SCAN+rVV10."}, {"quantity": "desorption energy of the by-product, which includes the surface's relaxation afterwards, with no barrier searched for"}], "notes": ["Where two minima follow each other on the path, the saddle between them wasn't located. They can differ in conformation or in bonding."], "states": [{"state": "saddle 2", "is": "a saddle", "energy_eV": 1.76, "lengths_Å": {"H128–S121": 1.54, "S121–C120": 3.19, "C119–H128": 1.5}, "angles_deg": {"C120–S121–H128": 35, "C119–H128–S121": 158}, "imaginary_wavenumber_per_cm": 774, "bonded_neighbours_Å": {"C119": "H127 1.09, C120 1.36, C118 1.50", "C120": "H130 1.08, H129 1.08, C119 1.36", "S121": "H128 1.54, Mo67 2.37, Mo69 2.41, Mo87 2.66, Mo70 2.80", "H128": "S121 1.54"}, "bader_charges_e": {"C119": -0.09, "C120": -0.08, "S121": -0.86, "H128": 0.14}, "work_function_eV": 2.7, "dipole_e_Å": 1.81}, {"state": "the path's end", "is": "a minimum", "energy_eV": 1.15, "lengths_Å": {"H128–S121": 1.39, "S121–C120": 3.96, "C119–H128": 3.87}, "bonded_neighbours_Å": {"C119": "H127 1.09, C120 1.33, C118 1.49", "C120": "H129 1.09, H130 1.09, C119 1.33", "S121": "H128 1.39, Mo67 2.42, Mo69 2.43, Mo87 2.56, Mo70 2.99", "H128": "S121 1.39"}, "bader_charges_e": {"C119": -0.03, "C120": -0.06, "S121": -0.7, "H128": -0.02}, "work_function_eV": 2.57, "dipole_e_Å": 1.92}, {"state": "the surface after the step", "is": "a minimum", "lengths_Å": {"H128–S121": 1.39}, "bonded_neighbours_Å": {"S121": "H128 1.39, Mo67 2.48, Mo69 2.49, Mo87 2.50", "H128": "S121 1.39"}, "bader_charges_e": {"S121": -0.66, "H128": -0.04}, "work_function_eV": 2.68, "dipole_e_Å": 1.83}], "notes_on_the_results": {"doubts": ["The path's start lies 0.65 eV above the surface before the step. No path up to it was converged, so a higher saddle may lie there."]}}], "notes_on_the_results": {"doubts": ["The layer is crowded, in that its weakest molecule gains 0.7 eV less than a lone one in r²SCAN+rVV10. Any one molecule's loss can relieve that, so a fast loss may only thin the layer.", "In C₄H₉S* → C₄H₉* + S* nothing was followed to the gas. Its products were reached by no joined path, and may still lie far above their lowest places. So the molecule may decompose nearly as fast as it crosses that top."]}, "run_times": ["r²SCAN+rVV10 relaxation, with the learned potential PET-MAD choosing the steps, 3 runs (202 to 214 atoms): 258 to 414 s each on 16 vCPUs (AMD EPYC).", "r²SCAN+rVV10 single point, with a search for lower electronic states, 12 runs (202 to 214 atoms): 1,113 to 5,451 s each on 16 vCPUs (AMD EPYC, Intel Xeon).", "search for the step's paths with the learned potential PET-MAD and D3(BJ), 2 runs (214 atoms): 4,344 to 11,106 s each on 32 vCPUs (AMD EPYC).", "r²SCAN+rVV10 search for saddles and their ends in the DFT code, with the learned potential PET-MAD choosing the steps, 2 runs (214 atoms): 4,470 to 5,929 s each on 16 vCPUs (AMD EPYC).", "rev-vdW-DF2 single point, with a search for lower electronic states (214 atoms): 703 s on 16 vCPUs (AMD EPYC).", "optB88-vdW single point, with a search for lower electronic states (214 atoms): 880 s on 16 vCPUs (AMD EPYC).", "RPBE single point, with a search for lower electronic states (214 atoms): 1,518 s on 16 vCPUs (Intel Xeon).", "rev-vdW-DF2 single points on 2 structures in the DFT code, with a search for lower electronic states (214 atoms): 599 s on 32 vCPUs (AMD EPYC).", "optB88-vdW single points on 2 structures in the DFT code, with a search for lower electronic states (214 atoms): 1,468 s on 32 vCPUs (Intel Xeon).", "RPBE single points on 2 structures in the DFT code, with a search for lower electronic states (214 atoms): 973 s on 32 vCPUs (Intel Xeon).", "r²SCAN+rVV10 relaxation of a molecule in the DFT code, with the learned potential PET-MAD choosing the steps (12 atoms): 78 s on 8 vCPUs (Intel Xeon).", "r²SCAN+rVV10 single point of a molecule in the DFT code, with a search for lower electronic states (12 atoms): 79 s on 8 vCPUs (Intel Xeon).", "rev-vdW-DF2 single point of a molecule in the DFT code, with a search for lower electronic states (12 atoms): 65 s on 8 vCPUs (Intel Xeon).", "optB88-vdW single point of a molecule in the DFT code, with a search for lower electronic states (12 atoms): 60 s on 8 vCPUs (Intel Xeon).", "RPBE single point of a molecule in the DFT code, with a search for lower electronic states (12 atoms): 32 s on 8 vCPUs (Intel Xeon).", "rev-vdW-DF2 single points on 5 structures in the DFT code, with a search for lower electronic states (214 atoms): 9,874 s on 16 vCPUs (Intel Xeon).", "optB88-vdW single points on 5 structures in the DFT code, with a search for lower electronic states (214 atoms): 11,427 s on 16 vCPUs (Intel Xeon).", "RPBE single points on 5 structures in the DFT code, with a search for lower electronic states (214 atoms): 6,381 s on 16 vCPUs (Intel Xeon).", "r²SCAN+rVV10 force constants by finite differences in the DFT code, 2 runs (214 atoms): 1,911 to 7,077 s each on 16 vCPUs (AMD EPYC, Intel Xeon)."]}